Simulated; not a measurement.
{"material": "A free film of monoclinic (P2₁/c) ZrO2 with (111) faces, 8 layers of cations thick, at its crystal's own lattice, bare", "series": ["A free film of monoclinic (P2₁/c) ZrO2 with (111) faces, at its crystal's own lattice, bare. What changes is the thickness.", "A free film of a compound in the phase monoclinic (P2₁/c) with (111) faces, 8 layers of cations thick, at its crystal's own lattice, bare. What changes is the compound.", "A free film of ZrO2 with faces that come from the fluorite cube's {111}, 8 layers of cations thick, at its crystal's own lattice, bare. What changes is the phase and its face.", "A free film of monoclinic (P2₁/c) ZrO2 with (111) faces, 8 layers of cations thick, bare. What changes is the strain.", "A free film of monoclinic (P2₁/c) ZrO2 with (111) faces, 8 layers of cations thick, at its crystal's own lattice, with both faces ended alike. What changes is the ending."], "method": "Plane-wave PAW DFT in VASP 6.6.1, with static nuclei and a 600 eV cutoff, on a neutral periodic film of Zr32O64 with 14 Å of vacuum and a dipole correction. It was cut from the crystal's r²SCAN+rVV10 structure (indexed on a cell of 5.130, 5.234 and 5.291 Å at 90.0°, 99.1° and 90.0°), with a face of 7.328 × 7.442 Å at 115.0°. Energies are on a 1×2 k-mesh that is shifted off Γ. Levels are on a 2×2 one with Γ, which can miss a band's edge, and so are HSE06's energies, as differences from r²SCAN+rVV10's. One-shot HSE06 is HSE06's energy and levels on r²SCAN+rVV10's orbitals, without self-consistency. There is no vibrational energy, substrate or electrode. The learned potential PET-MAD, with an electrostatic term of ours, relaxed 277 arrangements of a face on 1 cut between the layers of cations, with the inside held, and then 10 whole films. It also relaxed 3 starts made from the forms that like films take at another thickness or strain, in a smaller cell or in a like compound. With steps from PET-MAD, r²SCAN+rVV10 relaxed 1 structure. No larger cell was searched, and no other phase unless this film or a like one fell into it. Every atom was free, with no symmetry. The other functionals' values are single points on that structure and on its crystal's. By our own marks, a film keeps its phase if at most a twentieth of its middle layers' bonds break, as few are new, and as vectors they lie within 0.42 Å of the crystal's on average. A bond that moves by over 1.2 Å counts as broken.", "known_errors": ["r²SCAN+rVV10's bare surface energies, as means over Wulff shapes, against 17 measured on oxides, nearly all by calorimetry on powders: 28% off on average (our mark is 25%), and 7 are too large in size; the changes between them are 79% off (mark 50%), and 37 of 49 go the right way. This missed our marks. The measurements disagree too: monoclinic ZrO2 has 3.45 J/m² by its heat of solution (Radha et al., 2009), and 1.93 by that of adsorbing water (Drazin and Castro, 2015).", "r²SCAN+rVV10's shifts of the outer atoms, against 18 from diffraction on TiO2, Al2O3, MgO and ZnO: 64% off on average (our mark is 40%), and 12 are too large in size; 16 of 18 have the right sign. This missed our marks.", "The crystals' ionisation energies in HSE06, one-shot or self-consistent, against 9 from photoemission on oxides and GaN: 7% off on average (our mark is 10%), and 3 are too large in size; the changes between them are 71% off (mark 50%), and 24 of 27 go the right way. This missed our marks.", "A search with twice the effort, from another seed, found a lower form, by over 0.02 J/m², in 0 of 40 bare films that keep their phase. The largest gain was 0.00 J/m², or 0% of their mean surface energy.", "The records give the forms so found, but a film with no such start may have missed as much.", "In PBEsol, Quantum ESPRESSO's energies for each area differ from VASP's by 1.1% on average, in 82 of our bare films.", "On average over the 319 of our bare ZrO2 films that had both, one-shot HSE06 differs from self-consistent HSE06 by 0.2% in the energy for each area, +0.05 eV (+0.6%) in the ionisation energy and +0.12 eV (+2.4%) in the gap."], "thickness_at_the_crystal's_density_nm": 2.27, "r²SCAN+rVV10_phase": "Of the 140 bonds that its middle has as cut, it has broken 0, and it has made 0 new. As vectors they lie 0.03 Å from the crystal's. The coordination there is 6.7. So it keeps its phase.", "energies": {"about": "The film's energy over that of its crystal, for the area of its two faces, so it's their mean.", "surface_energy_J_per_m2": {"r²SCAN+rVV10": 1.565, "r²SCAN": 1.34, "PBEsol": 1.282, "LDA": 1.52, "one-shot HSE06": 1.242, "spread_as_percent_of_the_main_value": 21}, "the_compound's_usual_phase": "monoclinic (P2₁/c)", "the_film's_energy_over_that_phase's_crystal_meV_per_cation": {"r²SCAN+rVV10": 301.8, "r²SCAN": 258.3, "PBEsol": 247.2, "LDA": 292.9, "one-shot HSE06": 239.5}}, "r²SCAN+rVV10_stress": {"about": "The film's stress beyond its crystal's, as the mean of its two faces. It's positive where a face would shrink, and x is along the cell's first axis.", "surface_stress_N_per_m": {"xx": 4.41, "yy": 1.79, "xy": -1.37}}, "levels_eV": {"the_top's_vacuum_over_the_bottom's": {"r²SCAN+rVV10": 0.0, "r²SCAN": 0.0, "PBEsol": 0.0, "LDA": 0.0}, "about_the_edges": "Against the vacuum beside each face. The film's own edges are its last filled and first empty levels, wherever in the film they lie. The crystal's edges are those of the bulk, placed by the mean potential at the middle layers' cations, so they leave out surface states and confinement.", "the_film's_own_edges": {"r²SCAN+rVV10": {"top": {"ionisation_energy": 7.12, "electron_affinity": 3.02}, "bottom": {"ionisation_energy": 7.11, "electron_affinity": 3.02}, "gap": 4.09}, "one-shot HSE06": {"top": {"ionisation_energy": 7.86, "electron_affinity": 2.58}, "bottom": {"ionisation_energy": 7.86, "electron_affinity": 2.58}, "gap": 5.28}}, "the_crystal's_edges": {"r²SCAN+rVV10": {"top": {"ionisation_energy": 7.24, "electron_affinity": 3.09}, "bottom": {"ionisation_energy": 7.23, "electron_affinity": 3.09}, "gap": 4.15}, "one-shot HSE06": {"top": {"ionisation_energy": 7.97, "electron_affinity": 2.65}, "bottom": {"ionisation_energy": 7.96, "electron_affinity": 2.65}, "gap": 5.31}}}, "r²SCAN+rVV10_structure": {"about": "Coordinations are Hoppe's effective ones, with their weighted bond lengths. An anion's charge is Bader's, with its hydrogens'. A face's anions are those down to 1.2 Å under its outer layer of cations.", "space_group_within_0.05_A": "P-1", "its_cut_leaves_two_like_faces": true, "the_crystal": {"coordination": 6.7, "bond_A": 2.143, "bader_charge_e": 2.67, "anions": ["4 O on 3 cations at 2.10 Å, -1.31 e", "4 O on 4 cations at 2.21 Å, -1.36 e"]}, "layers_of_cations_from_the_top": {"coordination": [5.5, 6.7, 6.7, 6.7, 6.7, 6.7, 6.7, 5.5], "bond_A": [2.115, 2.139, 2.142, 2.143, 2.143, 2.142, 2.139, 2.115], "bader_charge_e": [2.63, 2.67, 2.67, 2.67, 2.67, 2.67, 2.67, 2.63]}, "spacings_between_them_A": [2.833, 2.844, 2.842, 2.841, 2.842, 2.844, 2.833], "their_changes_from_the_crystal's_percent": [-0.2, 0.2, 0.1, 0.1, 0.1, 0.2, -0.2], "each_face's_anions_and_any_foreign_ones_inside": {"top": ["2 O on 2 cations at 2.01 Å, -1.26 e", "4 O on 3 cations at 2.16 Å, -1.34 e", "2 O on 4 cations at 2.22 Å, -1.35 e"], "bottom": ["2 O on 2 cations at 2.01 Å, -1.26 e", "4 O on 3 cations at 2.16 Å, -1.34 e", "2 O on 4 cations at 2.22 Å, -1.35 e"]}, "cell_A": [[7.328, 0.0, 0.0], [-3.15, 6.743, 0.0], [0.0, 0.0, 36.1]], "fractional_positions": {"O": "0.2450 0.2767 0.8059; 0.8887 0.3775 0.7986; 0.4417 0.0003 0.7965; 0.8685 0.8756 0.7915; 0.0939 0.7022 0.7613; 0.4948 0.5714 0.7601; 0.0318 0.1946 0.7470; 0.6689 0.2958 0.7429; 0.6199 0.9401 0.7285; 0.2607 0.0373 0.7228; 0.8101 0.6757 0.7167; 0.2156 0.5277 0.7116; 0.4482 0.3624 0.6821; 0.8512 0.2087 0.6767; 0.3975 0.8532 0.6712; 0.0528 0.9559 0.6637; 0.9704 0.5914 0.6514; 0.6253 0.6975 0.6446; 0.1739 0.3478 0.6370; 0.5734 0.1887 0.6324; 0.8126 0.0202 0.6035; 0.2128 0.8598 0.5985; 0.7618 0.5128 0.5921; 0.4221 0.6200 0.5844; 0.3302 0.2492 0.5728; 0.9884 0.3553 0.5652; 0.5382 0.0093 0.5592; 0.9376 0.8465 0.5540; 0.1761 0.6786 0.5247; 0.5754 0.5157 0.5196; 0.1246 0.1697 0.5133; 0.7845 0.2768 0.5056; 0.6917 0.9055 0.4944; 0.3515 0.0127 0.4866; 0.9007 0.6665 0.4804; 0.3001 0.5038 0.4752; 0.5386 0.3359 0.4460; 0.9379 0.1731 0.4408; 0.4878 0.8271 0.4348; 0.1460 0.9333 0.4271; 0.0540 0.5624 0.4155; 0.7145 0.6698 0.4079; 0.2634 0.3227 0.4015; 0.6636 0.1623 0.3964; 0.9028 0.9939 0.3675; 0.3024 0.8348 0.3630; 0.8508 0.4851 0.3553; 0.5058 0.5913 0.3485; 0.4234 0.2269 0.3362; 0.0786 0.3294 0.3288; 0.6250 0.9741 0.3232; 0.0280 0.8203 0.3178; 0.2605 0.6550 0.2884; 0.6660 0.5070 0.2832; 0.2155 0.1455 0.2771; 0.8563 0.2426 0.2714; 0.8073 0.8870 0.2570; 0.4446 0.9884 0.2530; 0.9814 0.6113 0.2398; 0.3824 0.4808 0.2387; 0.6078 0.3073 0.2084; 0.0345 0.1827 0.2034; 0.5875 0.8054 0.2014; 0.2312 0.9063 0.1941", "Zr": "0.1821 0.0244 0.7796; 0.7176 0.0837 0.7781; 0.1840 0.4605 0.7728; 0.7766 0.5711 0.7707; 0.5336 0.6746 0.7023; 0.1013 0.7443 0.6993; 0.5657 0.1487 0.6944; 0.1261 0.2157 0.6913; 0.8962 0.3343 0.6221; 0.4604 0.4056 0.6203; 0.9268 0.8042 0.6159; 0.4903 0.8760 0.6139; 0.2606 0.9919 0.5437; 0.8229 0.0617 0.5416; 0.2903 0.4627 0.5371; 0.8534 0.5338 0.5349; 0.6228 0.6486 0.4650; 0.1858 0.7196 0.4628; 0.6532 0.1206 0.4584; 0.2157 0.1908 0.4562; 0.9857 0.3064 0.3860; 0.5494 0.3785 0.3841; 0.0158 0.7770 0.3796; 0.5801 0.8484 0.3778; 0.3502 0.9672 0.3087; 0.9105 0.0340 0.3055; 0.3748 0.4385 0.3007; 0.9424 0.5079 0.2976; 0.6997 0.6119 0.2292; 0.2922 0.7226 0.2272; 0.7584 0.0993 0.2218; 0.2943 0.1588 0.2203"}}, "run_times": ["a crystal's r²SCAN+rVV10 relaxation in VASP, with steps from PET-MAD (12 atoms): 274 s on 16 vCPUs (AMD EPYC).", "a search of the faces with the learned potential PET-MAD, 2 runs (96 atoms): 170 to 406 s each on 16 vCPUs (AMD EPYC, Intel Xeon).", "a film's r²SCAN+rVV10 relaxation in VASP, with steps from PET-MAD (96 atoms): 868 s on 32 vCPUs (Intel Xeon).", "relaxations with the learned potential PET-MAD (96 atoms): 48 s on 8 vCPUs (AMD EPYC).", "a film's single points in VASP, in r²SCAN+rVV10, r²SCAN, PBEsol and the LDA, with Bader's charges by critic2 (96 atoms): 1,782 s on 32 vCPUs (AMD EPYC).", "a film's one-shot HSE06 single point in VASP, after one in r²SCAN+rVV10 (96 atoms): 2,673 s on 32 vCPUs (AMD EPYC).", "a crystal's single points in VASP, in r²SCAN+rVV10, r²SCAN, PBEsol and the LDA, with Bader's charges by critic2 (12 atoms): 274 s on 8 vCPUs (AMD EPYC).", "a crystal's one-shot HSE06 single point in VASP, after one in r²SCAN+rVV10, 2 runs (12 atoms): 165 to 197 s each on 8 vCPUs (AMD EPYC, Intel Xeon).", "a crystal's single points in VASP, in r²SCAN+rVV10, r²SCAN, PBEsol and the LDA, with Bader's charges by critic2 (12 atoms): 179 s on 16 vCPUs (AMD EPYC)."]}